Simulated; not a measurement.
{"formula": "CuV2Se4", "space_group": "Pm", "property": "Bader charges", "method": {"name": "r²SCAN, with Bader's analysis of the density", "program": "our DFT code", "known_error": "In our tests on over 100 crystals, our DFT code's and VASP's mean charges of an element differed by 0.01 e in the median, and by about 0.3 e at most, in perchlorates, where our DFT code's match a calculation with all the electrons."}, "notes": ["A Bader charge is not an oxidation state: in a salt it's usually smaller, and in an alloy it also counts how the atoms share the space.", "Our own script averages the atoms' charges, and gives any maximum of the density on a bond between two like atoms of a non-metal or metalloid to those atoms.", "Electrons between the atoms, as in an electride, count as an atom's unless the density has a maximum there.", "The remaining notes are on the crystal's structure and ground state.", "Without a U, r²SCAN can turn an insulating sulfide or selenide with moments into a metal, as r²SCAN did GaV₄S₈ in our tests, though most such metals had no gap in HSE06 either.", "r²SCAN can give a metal moments that are too large, or that the real one lacks, and can choose the wrong order."], "structure": {"cell": {"a": 6.207, "b": 3.638, "c": 6.564, "beta": 107.48}, "sites": [["Cu", "1a", 0, 0, 0], ["V", "1a", 0.1895, 0, 0.4292], ["V", "1b", 0.6129, 0.5, 0.416], ["Se", "1a", 0.4081, 0, 0.1689], ["Se", "1a", 0.8851, 0, 0.6273], ["Se", "1b", 0.3989, 0.5, 0.6697], ["Se", "1b", 0.9069, 0.5, 0.1994]], "relaxed_in": "r²SCAN", "starting_structure": "a calculated one, made by putting other elements into a structure from the Materials Project or the Crystallography Open Database and relaxing it with the learned potential PET-OMat"}, "values": {"mean_charges_e": {"Cu": 0.45, "V": 1.39, "Se": -0.81}, "mean_basin_volumes_Å3": {"Cu": 14.6, "V": 10.3, "Se": 26.5}}, "ground_state": {"method": "r²SCAN", "program": "our DFT code", "energy_above_hull_meV_per_atom": 50, "magnetic_order": "ferromagnetic"}, "run_times": {"this_property": ["Our DFT code, r²SCAN single point with Bader charges (7 atoms, 640 k-points, spin-polarised): 93 s on 16 vCPUs (AMD EPYC)."]}}